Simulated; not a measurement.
{"formula": "RaSr3Cl8", "space_group": "I4/mmm", "property": "electric field gradients and quadrupole couplings", "method": {"name": "r²SCAN+rVV10", "program": "dft", "known_error": "In our tests on 74 crystals, 83 quadrupole couplings of various elements lay typically 10% from the measured ones, and within 25% four times in five, though small ones can be far off."}, "notes": ["The gradients are for atoms at rest. Vzz is the tensor's principal value of largest size. A coupling is the size of eQVzz/h, for the isotope's tabulated quadrupole moment Q (Stone, IAEA, INDC(NDS)-0833, 2021). A site's number counts its element's sites in the structure's order.", "We haven't compared a gradient at Ra with measurement, so the known error doesn't cover it.", "The values leave out spin–orbit coupling.", "The remaining notes are on the crystal's structure and ground state.", "Nearly all the compounds of Ra from which the hull is built are copies of like elements' compounds, so a missing competing phase is likelier than usual.", "The gap of a halide in r²SCAN+rVV10 is typically 25 to 35% too narrow, by our tests."], "values": {"sites": {"Ra": {"Vzz_1e21_V_per_m2": 0.014, "asymmetry": 0.0}, "Sr1": {"Vzz_1e21_V_per_m2": -1.21, "asymmetry": 0.0, "isotope": "87Sr", "quadrupole_coupling_size_MHz": 8.91, "highest_NQR_line_MHz": 1.48}, "Sr2": {"Vzz_1e21_V_per_m2": 0.66, "asymmetry": 0.0, "isotope": "87Sr", "quadrupole_coupling_size_MHz": 4.84, "highest_NQR_line_MHz": 0.807}, "Cl": {"Vzz_1e21_V_per_m2": -1.49, "asymmetry": 0.19, "Vzz_axis": "towards a neighbouring Ra", "isotope": "35Cl", "quadrupole_coupling_size_MHz": 2.94, "highest_NQR_line_MHz": 1.48}}}, "structure": {"cell": {"a": 7.093, "c": 14.165}, "sites": [["Ra", "2a", 0, 0, 0], ["Sr", "2b", 0, 0, 0.5], ["Sr", "4d", 0, 0.5, 0.25], ["Cl", "16m", 0.2414, 0.2414, 0.371]], "relaxed_in": "r²SCAN+rVV10", "starting_structure": "a guess, made by putting other elements into another crystal's structure, with its cell estimated from like compounds, by learned potentials and a fit to DFT's volumes"}, "ground_state": {"method": "r²SCAN+rVV10", "program": "dft", "energy_above_hull_meV_per_atom": 25, "magnetic_order": "none"}, "notes_on_the_results": {"notes": ["By Löwdin's projections, Cl's p orbital along the axis of Vzz holds 1.84 electrons, and the two across it 1.83 each on average. These counts move charge from anions to cations, so they compare only between sites with like neighbours, and to about 0.03 electron. In our tests an imbalance of under 0.2 electron followed the gradient poorly."]}, "run_times": {"this_property": ["r²SCAN+rVV10 single point with electric field gradients (12 atoms, 147 k-points): 30 s on 4 vCPUs (Intel Xeon).", "r²SCAN+rVV10 single point (12 atoms, 147 k-points): 34 s on 4 vCPUs (Intel Xeon).", "Together these used 4.3 vCPU-minutes."]}}